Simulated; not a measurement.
{"material": "amorphous SiO₂/largely crystalline HfO₂ with an oxide layer of 75% In and 25% Mg", "family": "dipole layers between amorphous silica and largely crystalline hafnia", "design": {"dopant": "Mg", "codopant": "In", "share": 75}, "added_cations_1e14_per_cm2": {"In": 5.44, "Mg": 1.81}, "method": "Learned potentials made this structure. NEP89 quenched the two films, and PET-MAD relaxed them, and then, with every mass set to 25 u, melted the middle of the stack at 5000 K, held it at 3200 K for 4.5 ps, cooled it to 1400 K in 9 ps and then to 100 K, and relaxed it. r²SCAN at 500 eV (PAW, Γ point, dipole correction) then relaxed it for up to 12 steps, towards 0.12 eV/Å. Atoms tagged 0 stayed where the potentials put them, and those tagged 2 moved as one body. The undoped stacks' and crystalline oxides' values were calculated beforehand in the DFT code, with the same PAW files. A threshold shift is the vacuum step of a blank, which is the same stack with a layer of HfO₂, less this stack's.", "check_against_measurements": "This method missed its check: for six elements, differences between mean shifts were 0.32 V off, where 0.25 was allowed and predicting no change gives 0.44. That supports a large change's direction, and not its size. The other quantities are unchecked. No measured shift was compared for In.", "limits": "There is no silicon channel, gate metal or fixed charge, and the layer was put at the interface by hand. The potentials have no explicit long-range electrostatics. PET-MAD's energies favour large dipoles more than r²SCAN's do, so it probably exaggerates differences between layers. The slab's free faces can set its gap. The melt's height is fixed by an assumed volume for each oxide, which the added thickness mostly repeats.", "note": "This is one small glass. Its step scatters from glass to glass by 0.6 to 1.2 V, depending on the layer, so only the mean of many is a prediction. A state's shares are as the DFT code divides it among the atoms, and another division would give other shares.", "zero_of_the_shifts": "The blank only adds HfO₂ to HfO₂, which should shift nothing, yet its vacuum step lies 0.26 ± 0.05 V from that of the stack with no layer, for an unknown cause. So the zero of these shifts is unsure by about that much, and those from the blank were mostly more negative than the measured ones.", "threshold_shift_of_all_cells_V": {"mean": -0.276, "standard_error": 0.065, "cells": 128, "mean_from_the_stack_with_no_layer": -0.012}, "r2SCAN": {"vacuum_step_hafnia_less_silica_eV": -1.105, "slab_gap_eV": 3.218, "highest_filled_state_shares": {"O": 0.94, "Si": 0.0, "Hf": 0.02, "In": 0.03, "Mg": 0.01}, "lowest_empty_state_shares": {"O": 0.57, "Si": 0.02, "Hf": 0.06, "In": 0.34, "Mg": 0.01}, "threshold_shift_V": -0.597, "largest_force_left_eV_per_angstrom": 0.041, "dopants": {"In": {"effective_coordination_number": 4.58, "oxygen_bond_angstrom": 2.122, "share_of_its_oxygens_on_Si": 0.23, "share_of_its_oxygens_on_Hf": 0.77}, "Mg": {"effective_coordination_number": 4.43, "oxygen_bond_angstrom": 2.05, "share_of_its_oxygens_on_Si": 0.1, "share_of_its_oxygens_on_Hf": 0.8}}, "Si_O_Si_bridges": 45, "oxygens_on_one_Si": 6, "O_O_bonds": 0}, "structure_from_the_learned_potentials": {"cell_angstrom": [10.5, 10.5, 29.0], "elements": "O O O O O Si Si Si Si O Si Si O O O O O O O O Si Si O O Si Si O O O O Si O O Si Si O O Si O O Si Si Si Si O Si O O O O O O Si Si O O O Si O O O O O Si O O O O O Si O O Hf O Hf Hf Hf Hf O O O O O O O O O O O Hf O O O O O O O O O O O O O O Hf Hf Hf O O O O O Hf Hf Hf O O O O O Hf Hf Hf Hf Hf Hf O Hf O Hf Hf O O O O O Hf Hf O O Hf O O O In O O O O O O In In Mg O In In O O O O Mg In", "tags": "0110100111100100111001010110001111000011111110111000011100000000001110012211112111212112212221211212122112122121212112121221222211221111212221121111111111111111111", "positions_angstrom": [[1.5, 6.109, 8.752], [10.456, 1.619, 11.775], [1.508, 10.144, 11.828], [9.453, 1.032, 5.425], [8.779, 9.996, 12.226], [4.208, 8.184, 6.43], [9.647, 2.476, 6.22], [8.959, 8.561, 12.908], [1.093, 8.609, 11.503], [3.928, 9.312, 10.749], [7.521, 4.213, 9.764], [3.072, 6.487, 8.619], [7.533, 4.379, 8.121], [9.052, 5.2, 12.518], [8.498, 3.562, 5.807], [2.8, 2.696, 7.744], [2.081, 1.439, 9.97], [0.863, 4.348, 11.671], [4.797, 7.378, 12.466], [9.347, 2.106, 7.783], [7.524, 4.675, 6.535], [9.913, 4.842, 11.164], [7.769, 8.031, 7.864], [2.338, 2.25, 12.418], [6.704, 9.218, 7.894], [0.235, 7.035, 9.119], [7.843, 7.514, 12.419], [3.265, 4.152, 5.66], [8.193, 6.123, 6.15], [9.105, 8.671, 5.624], [1.503, 1.229, 11.461], [5.484, 2.65, 12.724], [9.071, 0.552, 9.919], [6.359, 2.1, 11.516], [9.963, 10.041, 5.936], [0.976, 9.902, 5.417], [5.645, 8.907, 6.709], [2.952, 1.328, 8.609], [5.816, 0.628, 11.09], [5.474, 3.32, 16.044], [7.543, 5.902, 12.304], [3.835, 7.754, 11.26], [9.037, 0.902, 11.484], [1.861, 3.785, 12.86], [9.926, 6.177, 10.22], [2.338, 2.895, 6.188], [7.899, 1.892, 12.014], [3.819, 6.702, 10.034], [7.127, 5.485, 10.758], [3.351, 7.867, 7.783], [0.69, 3.065, 6.055], [9.98, 10.101, 7.559], [4.397, 5.188, 6.298], [5.031, 10.238, 10.018], [5.977, 9.143, 9.323], [3.054, 4.772, 13.186], [5.934, 4.643, 6.095], [2.359, 10.478, 6.032], [3.961, 5.355, 7.866], [3.424, 9.337, 5.61], [2.252, 0.192, 7.664], [2.692, 1.472, 5.438], [4.458, 0.77, 8.872], [8.807, 7.499, 6.757], [10.143, 7.243, 7.62], [4.354, 6.725, 5.683], [0.627, 8.406, 9.944], [9.048, 3.807, 10.243], [6.472, 3.035, 10.176], [9.003, 0.622, 8.34], [7.481, 0.161, 7.91], [10.48, 8.083, 12.573], [3.904, 5.018, 23.154], [5.054, 3.267, 23.579], [7.711, 8.533, 19.454], [2.959, 1.7, 19.409], [7.284, 9.072, 15.813], [8.335, 1.849, 16.119], [10.304, 3.276, 23.583], [9.187, 9.9, 19.3], [1.689, 10.315, 19.65], [6.892, 3.24, 19.833], [2.612, 3.274, 23.53], [7.344, 7.054, 15.752], [5.374, 5.018, 21.765], [9.446, 4.58, 18.5], [6.62, 6.816, 19.982], [5.373, 8.52, 21.762], [10.3, 10.276, 23.578], [5.495, 3.042, 18.072], [7.858, 10.274, 23.528], [7.9, 8.524, 21.571], [5.375, 1.521, 21.76], [1.459, 3.155, 19.961], [2.609, 10.271, 23.525], [1.768, 1.656, 17.717], [4.734, 6.115, 15.778], [2.653, 1.526, 21.57], [0.592, 8.406, 17.658], [2.651, 8.525, 21.566], [5.352, 9.182, 15.282], [5.051, 10.27, 23.575], [5.049, 6.768, 23.578], [6.45, 5.078, 17.8], [0.155, 6.427, 18.099], [1.239, 10.276, 22.052], [0.465, 3.284, 18.228], [7.902, 5.022, 21.573], [10.3, 6.773, 23.579], [6.685, 8.645, 17.714], [7.857, 6.777, 23.528], [7.248, 1.874, 17.743], [6.493, 3.27, 22.053], [8.011, 1.258, 19.524], [1.242, 3.277, 22.054], [3.907, 3.565, 19.156], [3.618, 8.907, 17.557], [7.904, 1.526, 21.572], [9.817, 1.699, 18.829], [7.861, 3.274, 23.53], [7.71, 5.209, 19.369], [3.902, 8.519, 23.151], [9.152, 8.523, 23.156], [3.467, 9.546, 15.74], [6.488, 6.77, 22.054], [9.155, 5.023, 23.157], [2.608, 6.775, 23.521], [3.907, 1.52, 23.154], [1.254, 6.764, 19.856], [6.624, 5.222, 15.516], [6.49, 10.272, 22.053], [0.123, 8.525, 21.766], [1.531, 4.936, 17.878], [6.703, 10.296, 19.976], [9.011, 8.756, 14.529], [2.315, 7.64, 11.864], [9.156, 1.525, 23.157], [0.212, 10.428, 17.969], [0.125, 1.529, 21.767], [2.653, 5.02, 21.568], [1.238, 6.774, 22.05], [3.504, 1.028, 15.097], [10.305, 2.626, 16.293], [0.123, 5.024, 21.764], [1.596, 1.806, 15.448], [7.078, 0.764, 15.02], [3.893, 6.733, 19.137], [10.444, 6.28, 16.005], [1.021, 3.493, 14.246], [4.583, 1.278, 18.404], [2.495, 8.045, 14.808], [5.085, 7.178, 17.576], [5.328, 1.861, 14.56], [10.028, 4.492, 15.166], [8.893, 6.951, 18.941], [0.442, 8.229, 15.409], [2.612, 8.364, 19.36], [9.024, 10.456, 16.657], [6.612, 5.386, 13.507], [1.244, 10.241, 15.929], [8.168, 3.828, 15.45], [2.786, 5.15, 19.538], [3.755, 6.498, 13.994]]}, "structure_after_r2SCAN": {"cell_angstrom": [10.5, 10.5, 29.0], "elements": "O O O O O Si Si Si Si O Si Si O O O O O O O O Si Si O O Si Si O O O O Si O O Si Si O O Si O O Si Si Si Si O Si O O O O O O Si Si O O O Si O O O O O Si O O O O O Si O O Hf O Hf Hf Hf Hf O O O O O O O O O O O Hf O O O O O O O O O O O O O O Hf Hf Hf O O O O O Hf Hf Hf O O O O O Hf Hf Hf Hf Hf Hf O Hf O Hf Hf O O O O O Hf Hf O O Hf O O O In O O O O O O In In Mg O In In O O O O Mg In", "tags": "0110100111100100111001010110001111000011111110111000011100000000001110012211112111212112212221211212122112122121212112121221222211221111212221121111111111111111111", "positions_angstrom": [[1.5, 6.109, 8.752], [10.415, 1.614, 11.798], [1.468, 10.147, 11.806], [9.453, 1.032, 5.425], [8.673, 10.021, 12.149], [4.208, 8.184, 6.43], [9.647, 2.476, 6.22], [8.827, 8.565, 12.78], [1.031, 8.623, 11.472], [3.876, 9.331, 10.708], [7.485, 4.17, 9.729], [3.072, 6.487, 8.619], [7.533, 4.379, 8.121], [8.977, 5.204, 12.47], [8.498, 3.562, 5.807], [2.8, 2.696, 7.744], [2.044, 1.439, 9.949], [0.812, 4.351, 11.559], [4.715, 7.442, 12.461], [9.347, 2.106, 7.783], [7.524, 4.675, 6.535], [9.852, 4.844, 11.113], [7.769, 8.031, 7.864], [2.286, 2.263, 12.38], [6.704, 9.218, 7.894], [0.226, 7.03, 9.109], [7.764, 7.512, 12.208], [3.265, 4.152, 5.66], [8.193, 6.123, 6.15], [9.105, 8.671, 5.624], [1.458, 1.231, 11.436], [5.358, 2.679, 12.569], [9.084, 0.581, 9.911], [6.312, 2.088, 11.453], [9.963, 10.041, 5.936], [0.976, 9.902, 5.417], [5.645, 8.907, 6.709], [2.952, 1.328, 8.609], [5.838, 0.58, 11.076], [5.15, 3.323, 15.828], [7.454, 5.903, 12.199], [3.784, 7.781, 11.231], [8.986, 0.938, 11.468], [1.778, 3.803, 12.774], [9.874, 6.177, 10.176], [2.338, 2.895, 6.188], [7.852, 1.94, 11.989], [3.812, 6.706, 10.03], [7.07, 5.453, 10.667], [3.351, 7.867, 7.783], [0.69, 3.065, 6.055], [9.98, 10.101, 7.559], [4.397, 5.188, 6.298], [5.02, 10.222, 10.003], [5.962, 9.122, 9.312], [2.973, 4.78, 13.092], [5.934, 4.643, 6.095], [2.359, 10.478, 6.032], [3.961, 5.355, 7.866], [3.424, 9.337, 5.61], [2.252, 0.192, 7.664], [2.692, 1.472, 5.438], [4.458, 0.77, 8.872], [8.807, 7.499, 6.757], [10.143, 7.243, 7.62], [4.354, 6.725, 5.683], [0.58, 8.418, 9.913], [9.006, 3.781, 10.222], [6.45, 2.972, 10.084], [9.003, 0.622, 8.34], [7.481, 0.161, 7.91], [10.385, 8.121, 12.523], [3.544, 4.995, 22.897], [4.694, 3.244, 23.322], [7.412, 8.516, 19.222], [2.626, 1.687, 19.167], [7.001, 9.053, 15.614], [8.02, 1.832, 15.898], [9.944, 3.254, 23.326], [8.864, 9.89, 19.075], [1.332, 10.298, 19.416], [6.542, 3.214, 19.592], [2.252, 3.252, 23.273], [7.075, 7.048, 15.58], [5.014, 4.996, 21.508], [9.112, 4.555, 18.24], [6.271, 6.801, 19.711], [5.013, 8.497, 21.506], [9.94, 10.253, 23.321], [5.162, 3.025, 17.845], [7.499, 10.252, 23.272], [7.541, 8.501, 21.314], [5.015, 1.499, 21.503], [1.098, 3.136, 19.701], [2.249, 10.249, 23.269], [1.447, 1.643, 17.48], [4.485, 6.106, 15.659], [2.293, 1.504, 21.314], [0.276, 8.377, 17.449], [2.291, 8.503, 21.309], [5.07, 9.188, 15.092], [4.691, 10.248, 23.319], [4.689, 6.746, 23.321], [6.148, 5.049, 17.588], [-0.183, 6.379, 17.847], [0.879, 10.254, 21.796], [0.127, 3.261, 17.957], [7.542, 5.0, 21.316], [9.94, 6.75, 23.322], [6.382, 8.649, 17.498], [7.497, 6.754, 23.272], [6.898, 1.85, 17.502], [6.133, 3.248, 21.796], [7.668, 1.229, 19.273], [0.883, 3.254, 21.798], [3.565, 3.54, 18.929], [3.351, 8.904, 17.395], [7.544, 1.503, 21.315], [9.462, 1.685, 18.547], [7.501, 3.251, 23.273], [7.4, 5.189, 19.145], [3.542, 8.497, 22.894], [8.792, 8.501, 22.9], [3.209, 9.554, 15.587], [6.129, 6.748, 21.797], [8.795, 5.0, 22.9], [2.248, 6.753, 23.265], [3.547, 1.498, 22.897], [0.894, 6.726, 19.608], [6.359, 5.218, 15.354], [6.13, 10.249, 21.796], [-0.236, 8.503, 21.51], [1.204, 4.902, 17.612], [6.366, 10.269, 19.724], [8.772, 8.717, 14.388], [2.246, 7.638, 11.803], [8.796, 1.503, 22.901], [-0.111, 10.41, 17.734], [-0.235, 1.506, 21.51], [2.293, 4.998, 21.312], [0.878, 6.752, 21.793], [3.23, 1.018, 14.923], [10.001, 2.578, 16.013], [-0.237, 5.002, 21.508], [1.315, 1.78, 15.241], [6.797, 0.759, 14.773], [3.524, 6.691, 18.938], [10.139, 6.254, 15.763], [0.859, 3.538, 14.101], [4.246, 1.26, 18.158], [2.254, 8.036, 14.668], [4.81, 7.151, 17.467], [5.033, 1.852, 14.368], [9.732, 4.488, 14.861], [8.566, 6.917, 18.72], [0.207, 8.196, 15.222], [2.249, 8.331, 19.114], [8.684, 10.427, 16.457], [6.476, 5.403, 13.348], [0.952, 10.221, 15.72], [7.882, 3.82, 15.28], [2.421, 5.112, 19.289], [3.548, 6.549, 13.894]]}, "run_times": ["melt and quench of 2 cells with the learned potential PET-MAD, 64 runs (163 atoms): 2,043 to 5,865 s each on 4 vCPUs (AMD EPYC, Intel Xeon).", "r²SCAN relaxation, 128 runs (163 atoms): 87 to 713 s each on 16 vCPUs (AMD EPYC, Intel Xeon).", "HSE06 single point, 4 runs (163 atoms): 634 to 851 s each on 16 vCPUs (AMD EPYC, Intel Xeon)."]}